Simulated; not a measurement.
{"formula": "C20H14N2O2", "space_group": "P2_1/c", "property": "relaxed structure and formation energy", "method": {"name": "r²SCAN+rVV10", "program": "dft", "known_error": "On molecular and organic crystals with hydrogen in our tests, none with a Hubbard U, it put 14 formation energies 0.1 eV per atom below their measured enthalpies, and made volumes 5% too small, on average. Its competing phases and elements may have used any of our builds. Put on one zero, their energies agreed within 0.13 meV per atom in nine of ten, but about one magnetic run in fifty ended in another state."}, "notes": ["The hull is built from a list of measured and predicted phases of these elements, in the same method. Most of those were relaxed by a learned potential and then loosely by DFT, which in a few left the potential's cell as it was.", "The formation energy leaves out zero-point energy, which matters with so much hydrogen.", "The cohesive energy is relative to free atoms, and not to free molecules.", "An organic compound can lie far above the hull and still keep, since its bonds change only over high barriers.", "The groups are judged by their atoms' distances, and leave out bonds to metals.", "A label such as C1 counts that element's sites, in the structure's order.", "The formation energy is relative to graphite, H₂ molecules, O₂ molecules and N₂ molecules.", "Our list of phases has no other structure of this formula, so none was compared."], "caution": "Some of these results are doubtful; see the notes after them.", "structure": {"cell": {"a": 10.744, "b": 4.233, "c": 16.043, "beta": 95.71}, "sites": [["C", "4e", 0.0516, 0.0586, 0.0217], ["C", "4e", 0.144, 0.2541, 0.4841], ["C", "4e", 0.1891, 0.5545, 0.782], ["C", "4e", 0.2112, 0.4939, 0.8695], ["C", "4e", 0.2506, 0.1427, 0.5351], ["C", "4e", 0.2703, 0.7591, 0.2428], ["C", "4e", 0.3191, 0.6244, 0.9156], ["C", "4e", 0.3362, 0.5463, 0.0016], ["C", "4e", 0.3758, 0.6277, 0.2894], ["C", "4e", 0.4009, 0.6845, 0.3739], ["H", "4e", 0.067, 0.0179, 0.0887], ["H", "4e", 0.0476, 0.2112, 0.278], ["H", "4e", 0.262, 0.2105, 0.6007], ["H", "4e", 0.2515, 0.7147, 0.1762], ["H", "4e", 0.4175, 0.6348, 0.0401], ["H", "4e", 0.4381, 0.0213, 0.7574], ["H", "4e", 0.4829, 0.5839, 0.409], ["O", "4e", 0.0877, 0.075, 0.239], ["N", "4e", 0.1266, 0.1877, 0.4029]], "relaxed_in": "r²SCAN+rVV10", "before_relaxation": {"source": "a measured one from the Crystallography Open Database", "space_group": "P2_1/c", "cell": {"a": 10.38, "b": 4.65, "c": 16.04, "beta": 92.25}, "sites": [["C", "4e", 0.0477, 0.0627, 0.0214], ["C", "4e", 0.1399, 0.2395, 0.4859], ["C", "4e", 0.1932, 0.584, 0.7883], ["C", "4e", 0.2107, 0.5164, 0.8739], ["C", "4e", 0.2421, 0.1273, 0.537], ["C", "4e", 0.2745, 0.7298, 0.2517], ["C", "4e", 0.3143, 0.6421, 0.9204], ["C", "4e", 0.327, 0.5604, 0.0051], ["C", "4e", 0.3758, 0.603, 0.2984], ["C", "4e", 0.3967, 0.665, 0.3807], ["H", "4e", 0.058, 0.019, 0.0806], ["H", "4e", 0.06, 0.172, 0.278], ["H", "4e", 0.249, 0.196, 0.5957], ["H", "4e", 0.257, 0.686, 0.196], ["H", "4e", 0.397, 0.639, 0.0411], ["H", "4e", 0.431, 0.028, 0.77], ["H", "4e", 0.468, 0.583, 0.413], ["O", "4e", 0.0936, 0.0398, 0.2435], ["N", "4e", 0.125, 0.1697, 0.4059]]}}, "values": {"formation_energy_eV_per_atom": -0.08, "energy_above_hull_meV_per_atom": 203, "cohesive_energy_eV_per_atom": 5.4, "band_gap_eV": 1.63, "gap_is_direct": false, "least_direct_gap_eV": 1.93, "density_g_per_cm3": 1.44, "volume_Å3_per_atom": 9.55, "magnetic_order": "none", "covalent_groups_of_non_metals_per_formula_unit": {"C20H14N2O2": 1}, "dimensions_of_bonding": 0, "is_polar": false, "nearest_neighbours_Å": {"H–O": 0.98, "C–H": 1.08, "C–N": 1.33, "C–C": 1.34, "C–O": 1.35}, "neighbours": {"C1, C5, C6, C8, C9 and C10": "1 H at 1.08 to 1.09 Å and 2 C at 1.34 to 1.45 Å (C–C–C 120 to 123°)", "C2 and C4": "1 N at 1.33 to 1.34 Å and 2 C at 1.42 to 1.45 Å", "C3": "1 O at 1.35 Å and 2 C at 1.37 and 1.42 Å", "C7": "3 C (2 at 1.41 and 1 at 1.42 Å)", "H1, H3, H4, H5, H6 and H7": "1 C at 1.08 to 1.09 Å", "H2": "1 O at 0.98 Å, facing 1 N at 2.10 Å (O–H···N 115°)", "O": "1 H at 0.98 Å and 1 C at 1.35 Å", "N": "2 C at 1.33 and 1.34 Å (119° apart)"}, "lowest_mixture_of_other_formulas": [{"formula": "C", "share_of_atoms": 0.5}, {"formula": "NH3·H2O", "space_group": "Pbca", "share_of_atoms": 0.368, "formation_energy_eV_per_atom": -0.675}, {"formula": "CH4", "space_group": "I-43m", "share_of_atoms": 0.132, "formation_energy_eV_per_atom": -0.258, "structure_is_from": "the Materials Project"}], "energy_above_that_mixture_meV_per_atom": 203}, "measured": ["Measured at 293 K: a = 10.380 Å, b = 4.650 Å, c = 16.040 Å and β = 92.25° (Yoneda et al., Acta Crystallographica C, 1996; COD 2004403). The relaxed volume is 6.2% smaller. In the measured cell, the relaxed fractional coordinates put every atom but H within 0.21 Å of its measured place, and every H within 0.35 Å. A measured place of H is often rough, above all where it was found with X-rays, which hardly see H and put it too near the atom that it is bonded to."], "notes_on_the_results": {"notes": ["DFT reaches this structure both by itself and after a learned potential has taken the relaxation's first steps. No distortion of lower symmetry was looked for, except any that an order of spins or orbitals brings, so the crystal may be unstable against one.", "Its volume ends 6% smaller and its cell's b ends 9% shorter than in the measured structure from which it began. The calculation leaves out thermal and zero-point expansion.", "The strongest bonds, judged by their lengths, form separate C₂₀H₁₄O₂N₂ groups, and the shortest contact between those is H–O at 2.12 Å. Between atoms other than H it is O–O at 2.88 Å.", "No moments survive from a start with parallel spins.", "The band gap is indirect, from the zone-boundary point k = (0, 0.5, 0.5) to the zone-boundary point k = (0.5, 0, 0). The least direct gap lies at a point near k = (0.48, 0.47, 0.03). Here k is in the reciprocal axes of the conventional cell.", "In our tests on crystals of molecules, so narrow a gap in r²SCAN+rVV10 was typically 25 to 40% narrower than HSE06's, which may itself be too narrow."]}, "run_times": {"relaxation_and_ground_state": ["The learned potential PET-MAD, first guess at the structure, which DFT may not use (76 atoms): 29 s on 4 vCPUs (Intel Xeon).", "r²SCAN+rVV10 single point, 2 runs (76 atoms, 16 k-points, spin-polarised): 28 to 29 s each on 16 vCPUs (Intel Xeon).", "r²SCAN+rVV10 relaxation, 5 runs (76 atoms): from 8 s (16 k-points, 2 steps) to 88 s (16 k-points, 20 steps) on 16 vCPUs, summing to 3.1 min.", "r²SCAN+rVV10 single point with band energies, 3 runs (76 atoms, 16 k-points): from 19 s (bands at 10 k-points) to 44 s (bands at 43 k-points) on 16 vCPUs (Intel Xeon), summing to 95 s.", "Together these used 92 vCPU-minutes."]}}